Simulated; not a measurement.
{"property": "core-level binding energies and their shifts (XPS)", "surface": "bare NiAl(110)", "species": "Br2 (bromine), after a reaction on the surface. It is split into 2 × Br (bonded to the surface's Al and Ni). Within the adsorbate 1 Br–Br bond opened.", "structure_from": "r²SCAN+rVV10 in our DFT code relaxed it, after a search with a learned potential. That search was for the whole adsorbate and met this product on the way, so other products may lie lower, and the barrier to it wasn't calculated. In that functional it lies at -3.89 eV from the clean slab and the free adsorbate.", "series": ["Core levels of the products of the adsorption of the halogens on bare NiAl(110), changing the halogen", "Core levels of the products of the adsorption of Br2 on bare silicides and aluminides, changing the compound"], "slab": "The slab was cut from the bulk crystal, with 4 atomic layers. The lowest 2 are held at the bulk's places. Here its cell has 32 Ni, 32 Al and 2 Br in all, on 0.92 nm², which makes 1.08 of the added species per nm².", "definition": "A binding energy is the energy that takes one electron out of that atom's core shell, with the other electrons relaxed and the nuclei held, as in the main line of an X-ray photoelectron spectrum (XPS). It counts from the Fermi level. For a shift from a gas, the clean face's work function is added. A shift is this line less the other, so that a positive one is a higher binding energy. Its initial-state part is the change in the depth of the shell's Kohn–Sham level without a hole, and its final-state part is the rest, which is negative where the hole is better screened. Satellites, multiplets and vibrations are left out.", "method": "Plane-wave PAW DFT in VASP 6.6.1, in r²SCAN, RPBE and PBEsol, all on that one structure, with a cutoff of 450 eV, real-space projectors, Gaussian smearing of 0.15 eV, a Γ-centred 3×3 mesh, and the Coulomb kernel cut off across the vacuum. The PAW files are Ni, Al_GW and Br_GW. Each energy is the difference of two self-consistent total energies, with and without the hole (ΔSCF). The hole is spherical and has no spin, and the rest of the core is frozen. The runs have no spin. The electron goes to the Fermi level. Our own classical correction, for a charge and its mirror image with the calculated dipole, takes out the repulsion of the hole's periodic images. Charges are Bader's, from critic2, and count the hole's own. They're only a rough guide to a shift, since a hole makes its atom's basin swell, and the border between two atoms of one element moves easily. So a species' gain of Bader electrons overstates what the hole draws from the slab, most of all where its atom is bonded to the surface. A bond here is a distance within about 0.4 Å of the sum of two covalent radii.", "scale": "The calculation gives only differences, so each functional is made to match one measured line of each element, which no shift depends on: Br 3d5/2 at 77.36 eV in HBr gas (as given by Beach, 1985); Ni 2p3/2 at 852.8 eV from the Fermi level in NiAl (as given by Hsu et al., 1988); Al 2p3/2 at 72.7 eV from the Fermi level in aluminium (as given by Preobrajenski et al., 2021).", "known_errors": "Our lab check was on faces of metals, clean and with atoms or small molecules. r²SCAN missed 19 measured shifts of the substrate's own top atoms by 0.07 eV on average, or 20% of their mean size (RPBE by 0.06 eV and PBEsol by 0.06 eV), and by 0.1 at most, and had the right sign in 15 of the 15 of 0.2 eV or more. It missed 34 binding energies by 0.20 eV on average, or 0.05% (RPBE by 0.26 eV and PBEsol by 0.27 eV), and by 0.7 at most. In a change of those from one species or surface to another it missed by 0.29 eV, or 23% of the changes' mean size. That met our own marks. It had no case like this one, with such a species on this sort of substrate, so these values' errors may be larger. The scale of Al is set in a metallic crystal, and carries over to other materials less well. On such scales r²SCAN's binding energies of gases were off from measurements by -0.1 to +0.1 eV for Sn, -1.2 to -0.3 eV for Ti, -1.1 to -0.3 eV for Cr, +0.3 to +0.4 eV for Fe and +0.2 to +0.9 eV for Co (at most 0.3%), and no other element was tested. A distance between such a line and another element's has that error too, and shifts between like compounds should be surer. On the molecules by which we chose the PAW files, r²SCAN's shifts differed on average from those of all-electron PySCF, whose whole core relaxes, by 0.08 eV for Br (3%; 4 molecules; 0.01 eV in the final-state part alone), 0.08 eV for Ni (8%; 3 molecules; 0.23 eV in the final-state part alone) and 0.15 eV for Al (6%; 6 molecules; 0.09 eV in the final-state part alone). In tests on Al, Cu or Ru, a line moved by 0.02 eV on average and 0.07 at most with the holes twice as far apart, at the same coverage (6 holes, in PBEsol); by 0.01 eV on average and 0.02 at most with a finer k-mesh (6 holes, in PBEsol); by 0.04 eV on average and 0.14 at most with a cutoff of 600 eV and exact projectors (6 holes, in r²SCAN). At the top of a tall species the holes' distance moved one by 0.11 eV. No thicker slab of a metal was tested. No shift of a surface species from a free molecule was checked against measurements, and such a one also has the error of the face's vacuum level. The lines are for this coverage, and include the field of the species in the other cells. In three PBEsol tests outside metals, a quarter of the coverage moved a line by 0.14 to 0.37 eV, or 14 to 27% of the species' change to the vacuum level. A line also depends on its structure: bonds 0.02 Å shorter moved one molecule's Hf 4f by 0.22 eV.", "substrate": {"about": "Its own lines are of a hole in a supercell of 128 atoms of the bulk crystal, at the slab's calculated lattice. The scales' crystals have lattices of their own, so even a pure metal's line can differ a little from the one that sets its scale.", "binding_energy_eV": {"Ni 2p3/2": {"r²SCAN": 852.87, "RPBE": 852.87, "PBEsol": 852.87}, "Al 2p3/2": {"r²SCAN": 72.42, "RPBE": 72.48, "PBEsol": 72.46}}, "clean_face's_work_function_eV": {"r²SCAN": 4.83, "RPBE": 4.62, "PBEsol": 4.81}, "work_function_with_the_species_in_r²SCAN_eV": 4.61}, "lines": [{"line": "Br 3d5/2", "atom": "Br1", "which_is": "Br, bonded to Al and 2 Ni of the surface", "atoms_like_it_with_itself": 2, "bond_lengths_ang": {"surface Al": [2.52], "surface Ni": [2.54, 2.57]}, "height_over_the_clean_face's_outermost_heavy_atom_ang": 1.9, "binding_energy_eV": {"r²SCAN": 69.27, "RPBE": 69.34, "PBEsol": 69.34}, "shifts": [{"from": "free Br2's Br bonded to Br", "eV": {"r²SCAN": -3.38, "RPBE": -3.44, "PBEsol": -3.32}, "initial-state_part_in_r²SCAN_eV": -0.05, "final-state_part_in_r²SCAN_eV": -3.33}], "in_r²SCAN": {"bader_charge_without_and_with_the_hole_e": [-0.6, -0.09], "species'_gain_of_bader_electrons_with_the_hole": 0.51, "correction_for_the_hole's_images_already_included_eV": -0.01}}, {"line": "Ni 2p3/2", "atom": "Ni2", "which_is": "surface Ni bonded to 6 Al and 4 Ni, and to Br of the species", "atoms_like_it_with_itself": 4, "bond_lengths_ang": {"Al": [2.41, 2.41, 2.43, 2.52, 2.53, 2.55], "Ni": [2.79, 2.82, 2.85, 2.88], "species Br": [2.57]}, "height_over_the_clean_face's_outermost_heavy_atom_ang": -0.1, "binding_energy_eV": {"r²SCAN": 852.53, "RPBE": 852.53, "PBEsol": 852.53}, "shifts": [{"from": "the substrate's own line", "eV": {"r²SCAN": -0.34, "RPBE": -0.34, "PBEsol": -0.34}, "initial-state_part_in_r²SCAN_eV": -0.3, "final-state_part_in_r²SCAN_eV": -0.04}], "in_r²SCAN": {"bader_charge_without_and_with_the_hole_e": [-1.43, -0.64], "correction_for_the_hole's_images_already_included_eV": 0.0}}, {"line": "Al 2p3/2", "atom": "Al3", "which_is": "surface Al bonded to 6 Ni and 4 Al, and to Br of the species", "atoms_like_it_with_itself": 2, "bond_lengths_ang": {"Ni": [2.41, 2.45, 2.47, 2.48, 2.55, 2.6], "Al": [2.81, 2.85, 2.94, 2.96], "species Br": [2.52]}, "height_over_the_clean_face's_outermost_heavy_atom_ang": -0.1, "binding_energy_eV": {"r²SCAN": 72.79, "RPBE": 72.82, "PBEsol": 72.82}, "shifts": [{"from": "the substrate's own line", "eV": {"r²SCAN": 0.37, "RPBE": 0.35, "PBEsol": 0.36}, "initial-state_part_in_r²SCAN_eV": 0.53, "final-state_part_in_r²SCAN_eV": -0.16}], "in_r²SCAN": {"bader_charge_without_and_with_the_hole_e": [1.71, 0.19], "correction_for_the_hole's_images_already_included_eV": 0.0}}], "agreement_of_the_functionals": {"shifts_whose_sign_they_agree_on": 3, "shifts_whose_sign_they_disagree_on": 0, "their_mean_span": "0.05 eV, or 4% of the shifts' mean size"}, "clean_face's_top_atoms'_binding_energies_in_r²SCAN_eV": ["Al bonded to 6 Ni and 4 Al, 0.0 Å deep: 72.25", "Ni bonded to 6 Al and 4 Ni, 0.2 Å deep: 852.50", "Al bonded to 8 Ni and 6 Al, 2.1 Å deep: 72.27", "Ni bonded to 8 Al and 6 Ni, 2.1 Å deep: 852.83"], "structure": {"about": "In Å, with z along the outward normal. The atoms with lines are numbered, and the rest of the species and the slab's nearest atoms follow.", "cell_ang": [[11.43, 0.0, 0.0], [-5.715, 8.082, 0.0], [0.0, 0.0, 19.0]], "atoms": ["Br1 0.00 0.00 0.00", "Ni2 1.46 -0.56 -2.04", "Al3 0.08 1.58 -1.95", "Br -2.79 2.96 0.00", "Al 2.89 -0.53 -3.99", "Ni 1.51 3.52 -2.10", "Al 2.91 -2.49 -1.97", "Al 0.04 -0.53 -4.00", "Ni -1.40 3.53 -2.05", "Ni 1.47 1.48 -3.99", "Ni -1.40 1.48 -3.94", "Al -2.87 1.38 -1.95", "Al 2.93 1.49 -1.92", "Al 0.01 -2.63 -1.97", "Ni -1.39 -0.56 -2.05", "Ni -4.26 3.52 -2.04", "Ni 1.46 -2.56 -3.99", "Al 0.03 3.52 -3.99", "Ni 4.35 -0.53 -2.09"]}, "run_times": ["the ground state of a slab in VASP, in PBEsol and then RPBE and then r²SCAN (66 atoms): 977 s on 16 vCPUs (AMD EPYC).", "a core hole of a slab in VASP, in PBEsol and then RPBE and then r²SCAN, 3 runs (66 atoms): 666 to 962 s each on 16 vCPUs (AMD EPYC)."]}